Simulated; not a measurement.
{"formula": "Sc3MgN", "space_group": "C2/m", "property": "magnetic ground state among collinear orders", "method": {"name": "r²SCAN", "program": "dft", "known_error": "On metals with no moment on V to Ni or in an f shell in our tests, it told rightly whether a magnet has a net moment or is an antiferromagnet in 4 of 7, gave moments to 7 of 18 that have no magnetic order, and made weak magnets' moments several times too large. Its competing phases and elements may have used any of our builds. Put on one zero, their energies agreed within 0.13 meV per atom in nine of ten, but about one magnetic run in fifty ended in another state."}, "notes": ["The moments are spins alone, and a site's is that within a sphere whose radius is about 0.4 of its atom's shortest bond.", "A label such as Sc1 counts that element's sites, in the structure's order.", "The polarisation is averaged over about 0.1 eV."], "caution": "Some of these results are doubtful; see the notes after them.", "structure": {"cell": {"a": 10.501, "b": 4.507, "c": 8.861, "beta": 114.82}, "sites": [["Sc", "4i", 0.1082, 0, 0.1742], ["Sc", "4i", 0.1305, 0, 0.6918], ["Sc", "4i", 0.36, 0, 0.0621], ["Mg", "4i", 0.3723, 0, 0.5557], ["N", "4i", 0.1216, 0, 0.9289]], "relaxed_in": "r²SCAN", "starting_structure": "a calculated one from the Alexandria database"}, "values": {"magnetic_order": "ferromagnetic", "kind_of_order_is_decided_in_this_method": false, "net_moment_μB_per_formula_unit": 0.89, "magnetisation_T": 0.11, "site_moments_μB": {"Sc1": 0.1, "Sc2": 0.14, "Sc3": 0.12}, "spin_polarisation_at_fermi_level_percent": 1, "list_of_orders": [{"order": "parallel spins", "energy_meV_per_magnetic_atom": 0}, {"order": "spins opposed in none of the Sc2–Sc2 pairs at 3.35 Å, none at 4.51 Å, all at 5.49 Å and all at 7.06 Å", "energy_meV_per_magnetic_atom": 2.3}, {"order": "spins opposed in all of the Sc2–Sc2 pairs at 3.35 Å, all at 4.51 Å, half at 5.49 Å and none at 7.06 Å", "energy_meV_per_magnetic_atom": 2.9}, {"order": "spins opposed in none of the Sc2–Sc2 pairs at 3.35 Å, all at 4.51 Å, half at 5.49 Å and half at 7.06 Å", "energy_meV_per_magnetic_atom": 5.4}]}, "ground_state": {"method": "r²SCAN", "program": "dft", "energy_above_hull_meV_per_atom": 73}, "notes_on_the_results": {"notes": ["By their coarse meshes of k-points, the list's energies can be several meV off.", "The crystal lies 73 meV per atom above another structure of this formula, one from Alexandria in space group Pm-3m.", "The magnetic order is undecided, since the lowest states are too close to rank with confidence. One of them has opposed spins and no net moment, and the values are for another. The pairs that N bridges at over 140° are Sc–N–Sc at 4.38 to 4.51 Å (171 to 179°). DFT often gives a metal weak moments that the real one lacks, so this one's may not be real.", "No state is clearly lower than this one, of those found from 11 collinear starts. The list's distances and energies, per Sc, are from rougher runs with fewer k-points, on the structure relaxed from parallel spins. With the two compared states relaxed and with the full k-points, the best other state lies 1.6 meV per Sc higher. The list leaves out further states, from +6.2 up. One rougher run, whose opposed spins are slight within the atomic spheres, ended 3.7 meV per Sc above parallel spins, and isn't counted among the other states."]}}